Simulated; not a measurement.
{"step": "Al(N(CH3)2)2* + ZrCl4* → Al(N(CH3)2)2Cl* + ZrCl3*", "face": "D0₂₃-ZrAl₃(110)", "about": "Part of a network of reactions for the thermal atomic layer deposition of ZrAl3 on itself. The slab was cut from the crystal at rev-vdW-DF2's lattice (a = 4.007, c = 17.296 Å), and is 8.6 Å thick, with its lowest 57% of atoms held and Al outermost. In rev-vdW-DF2 it had the lowest surface energy of 26 endings of 5 low-index faces that aren't polar, each in its smallest cell, at chemical potentials midway between those of the film's equilibria with its two neighbouring solids. In rev-vdW-DF2's tests of this slab with Cl, CO and an adatom, a finer k-mesh than the energies' moved an energy of adsorption by up to 0.03 eV (1.9%), a wider cell (where the site was the same) by 0.01 eV (0.7%), and more held layers by 0.05 eV (3.6%), where the percentages are of those energies' mean size. The film is taken to be this form of the crystal, though it may grow in another, or be amorphous.", "method": "Plane-wave PAW DFT in our DFT code. rev-vdW-DF2 made the structures and vibrations, from starts that learned potentials proposed, and r²SCAN+rVV10, optB88-vdW and RPBE are single points on those structures. optB88-vdW is close kin to rev-vdW-DF2, so their agreement shows little, and RPBE has no dispersion, so it binds large fragments too weakly. A star marks what is adsorbed. Each fragment is alone in its cell on a clean face, where a film that grows is crowded and rough. Energies are electronic, with no zero-point energy unless they say so. The slab is Al110Zr30, with its lowest 80 atoms held, in a cell of 2.45 nm² by 25 Å, with a dipole correction. Its k-mesh is 2×2 shifted for structures and 2×2 shifted for energies, which are extrapolated from a Gaussian smearing of 0.2 eV. Each energy had a search for lower electronic states. rev-vdW-DF2's also tested for a magnet, and the other methods have spin only where it found one. Wavenumbers are with the slab held still, so by the reduced mass the stretch of a bond to one of its atoms is too low, by up to about half where that atom is much the lighter. Reactants and products are each at their lowest found, and apart, from runs that aren't among those timed here. For a metal complex that any cycle doses, a whole silane, H2, O2, O3 and N2O, that is only among the forms in which it lands from the gas. Atoms count as bonded within 1.22 times the sum of their covalent radii plus 0.1 Å, and hollows of different stacking aren't told apart.", "search": "The learned potential PET-MAD began 18 scans and 40 guesses with the bonds half made, and refined the lowest, which it also tried at 24 other places. Another learned potential climbed from 32 copies of the lowest tops. DFT tried 3 of the lowest paths, and a lower one may exist. Moves between sites and conformers are taken to be faster than the step. One calculator jumped between all these structures, which is the likely cause of any warning on its trajectory's energy.", "known_errors": ["Against 15 barriers of small molecules on Ru, Rh, Ir and NiAl, derived from measurements (three are those of functionals that match molecular beams, one of them RPBE), the mean absolute error was 0.41 eV (46% of the mean size) in rev-vdW-DF2, 0.50 (55%) in r²SCAN+rVV10, 0.35 (39%) in optB88-vdW and 0.16 (18%) in RPBE. On average rev-vdW-DF2 put the 7 from the gas 0.56 eV (77%) too low, the 5 splittings on the surface 0.29 eV (31%) too low and the 3 recombinations 0.28 eV (22%) too high. In rev-vdW-DF2, 29 differences between them of over 0.2 eV (0.87 on average) were 58% off, and 86% had the right sign. So rev-vdW-DF2 missed our pass mark (0.2 eV and 25%, with differences under 50% off and 85% right in sign). RPBE met it. Trends between faces are barely tested. No measured case had a halogen, a precursor or a large ligand, or was on Mo or a silicide.", "In all 26 whole reactions that were checked against tabulated enthalpies (of metal halides, carbonyls and RuO₄), all four methods put the way from the gaseous precursor to the film too far uphill, by a mean 1.6 to 1.9 eV a molecule (47% to 57% of the mean size). Their spread doesn't show this error, and how it's shared among the steps is unknown.", "A random 162 steps were searched again on PET-MAD alone, about three times as hard and from another seed. In rev-vdW-DF2 its top was over 0.1 eV lower (about 14% of a typical barrier) in 24, and that much higher in 11. Only 10 of the lower ones were converged saddles that lead to the products, and those were at most 0.5 eV lower.", "As a test of the program alone, VASP made r²SCAN+rVV10 single points on the same structures for 1099 steps of smaller fragments without spin. Its barriers differed from our DFT code's by a mean 0.004 eV (0.6% of their mean size), and by at most 0.03."], "outcome": "The top is a saddle that was converged on DFT's forces, with a negative curvature along its mode. DFT relaxations from its two sides gave the structures before and after it. Those could stop at 0.05 eV/Å, so either may be a shelf and no true minimum.", "top_above_the_reactants_eV": {"rev-vdW-DF2": 0.71, "r²SCAN+rVV10": 0.73, "optB88-vdW": 0.67, "RPBE": 0.98, "range": "0.31 eV, 40% of their mean size (0.06 eV without RPBE)"}, "reaction_energy_eV": {"rev-vdW-DF2": 0.39, "r²SCAN+rVV10": 0.41, "optB88-vdW": 0.34, "RPBE": 0.44, "range": "0.10 eV, 25% of their mean size (0.07 eV without RPBE)", "signs": "agree"}, "rates": {"about": "By transition-state theory, at kT/h over the highest in free energy of the top and the two sides, with no tunnelling, diffusion or count of equivalent paths. Where two fragments meet, a constant is per site, and is to be multiplied by both coverages. The adsorbate's atoms vibrate harmonically on a rigid slab, with imaginary modes and those under 50 cm⁻¹ raised to that, which understates the entropy of what is loosely bound.", "°C": [200, 300, 400], "forward": {"rev-vdW-DF2_zero_point_change_to_the_top_eV": 0.02, "rev-vdW-DF2_prefactor_over_the_top_at_300_°C_per_s": "9.0e+11", "log10_rate_constant_per_s": {"rev-vdW-DF2": [4.1, 5.5, 6.4], "r²SCAN+rVV10": [4.0, 5.3, 6.3], "optB88-vdW": [4.6, 5.9, 6.7], "RPBE": [1.3, 3.1, 4.4], "range": [3.3, 2.8, 2.3], "range_without_RPBE": [0.6, 0.6, 0.4]}}, "backward": {"rev-vdW-DF2_zero_point_change_to_the_top_eV": 0.0, "rev-vdW-DF2_prefactor_over_the_top_at_300_°C_per_s": "7.7e+11", "log10_rate_constant_per_s": {"rev-vdW-DF2": [8.5, 9.1, 9.5], "r²SCAN+rVV10": [8.5, 9.1, 9.5], "optB88-vdW": [8.5, 9.1, 9.5], "RPBE": [6.3, 7.2, 7.9], "range": [2.2, 1.9, 1.6], "range_without_RPBE": [0.0, 0.0, 0.0]}}}, "in_rev-vdW-DF2": {"apart": {"Al(N(CH3)2)2*": "Al to 4 Al and 1 Zr; N to 1 Al (×2)", "ZrCl4*": "Zr to 4 Al and 1 Zr; Cl to 1 Al (×4)", "Al(N(CH3)2)2Cl*": "Al to 2 Al and 1 Zr; N to 1 Al (×2)", "ZrCl3*": "Zr to 4 Al and 1 Zr; Cl to 1 Al (×3)"}, "along_the_path": {"before": {"eV_against_the_top_on_the_structures_mesh": -0.09, "parting_Zr20–Cl21_Å": 2.57, "forming_Al1–Cl21_Å": 3.14, "bonded": "Al to 3 Al and 1 Zr; N to 1 Al (×2); Zr to 4 Al and 1 Zr; Cl to 1 Al (×4)"}, "top": {"eV_against_the_top_on_the_structures_mesh": 0.0, "parting_Zr20–Cl21_Å": 3.23, "forming_Al1–Cl21_Å": 2.35, "bonded": "Al to 3 Al and 1 Zr; N to 1 Al (×2); Zr to 4 Al and 1 Zr; Cl to 1 Al (×3)"}, "after": {"eV_against_the_top_on_the_structures_mesh": -0.16, "parting_Zr20–Cl21_Å": 4.43, "forming_Al1–Cl21_Å": 2.19, "bonded": "Al to 2 Al and 1 Zr; N to 1 Al (×2); Zr to 4 Al and 1 Zr; Cl to 1 Al (×3)"}}, "at_the_top": {"bonds_to_the_slab_Å": {"Al1–Al(s)": [2.73, 2.83, 3.03], "Al1–Zr(s)": [2.89], "N6–Al(s)": [2.04], "N15–Al(s)": [2.11], "Zr20–Zr(s)": [3.01], "Zr20–Al(s)": [3.08, 3.13, 3.18, 3.2], "Cl22–Al(s)": [2.41], "Cl23–Al(s)": [2.58], "Cl24–Al(s)": [2.47]}, "own_bonds_Å": {"Al1–N6": 1.98, "C2–N6": 1.47, "N6–C7": 1.48, "Al1–N15": 1.99, "C11–N15": 1.48, "N15–C16": 1.48, "Al1–Cl21": 2.35, "Zr20–Cl22": 2.52, "Zr20–Cl23": 2.47, "Zr20–Cl24": 2.49}, "bader_charge_e": -1.99, "bader_charges_e": {"Al1": 1.46, "C2": 0.29, "N6": -1.51, "C7": 0.3, "C11": 0.3, "N15": -1.48, "C16": 0.28, "Zr20": 1.41, "Cl21": -0.82, "Cl22": -0.76, "Cl23": -0.73, "Cl24": -0.75}, "work_function_eV": {"clean": 4.21, "with_it": 3.89}, "d_band_centre_of_the_bonded_atoms_when_clean_eV": 1.24, "largest_move_of_a_slab_atom_Å": 0.28, "wavenumbers_cm-1": "44i 57 62 72 81 84 94 103 111 121 131 138 141 151 160 172 181 185 193 225 246 251 256 267 274 276 292 309 325 349 364 379 413 447 499 516 873 901 1011 1022 1070 1074 1081 1098 1131 1132 1191 1204 1380 1384 1407 1410 1413 1417 1430 1433 1436 1446 1456 1458 2851 2862 2905 2906 2930 2931 2953 2957 2966 2993 3032 3073", "structure_Å": "Al1 0.00 0.00 1.36; C2 -1.68 2.25 2.27; H3 -1.86 3.34 2.16; H4 -2.46 1.71 1.71; H5 -1.78 2.02 3.35; N6 -0.34 1.90 1.79; C7 0.62 2.70 2.58; H8 0.36 3.77 2.51; H9 0.62 2.40 3.64; H10 1.64 2.59 2.19; C11 -2.43 -0.76 3.13; H12 -2.01 -0.35 4.06; H13 -3.06 -1.62 3.39; H14 -3.07 -0.01 2.66; N15 -1.36 -1.19 2.20; C16 -0.68 -2.34 2.84; H17 0.22 -2.66 2.28; H18 -0.33 -2.07 3.85; H19 -1.36 -3.21 2.92; Zr20 4.72 1.55 1.59; Cl21 2.07 -0.09 2.45; Cl22 7.01 2.23 2.37; Cl23 3.99 3.75 2.44; Cl24 5.31 -0.80 2.21; Zr(s) 0.11 -0.52 -1.49; Al(s) -2.07 -1.58 0.25; Al(s) -0.05 2.24 -0.20; Al(s) 2.44 0.60 -0.34; Zr(s) 4.86 1.81 -1.41; Al(s) 4.72 4.34 0.04; Al(s) 7.16 2.88 0.06; Al(s) 4.98 -0.93 -0.24"}}, "notes": ["Whatever has over nine atoms other than H is in a wider cell than the rest. Each energy is taken against its own cell's clean slab."], "run_times": ["a search for a fragment's poses with the learned potential PET-MAD (159 atoms): 2,023 s on 16 vCPUs (Intel Xeon).", "a search for a step's saddles with the learned potential PET-MAD (164 atoms): 2,438 s on 16 vCPUs (AMD EPYC).", "rev-vdW-DF2 search for a saddle and its ends in our DFT code, with the learned potential PET-MAD choosing the steps (164 atoms): 1,696 s on 16 vCPUs (AMD EPYC).", "rev-vdW-DF2 relaxation of a slab in our DFT code (140 atoms): 65 s on 16 vCPUs (AMD EPYC).", "rev-vdW-DF2 single point on a slab in our DFT code, with a search for lower electronic states, 3 runs (140 to 164 atoms): 113 to 426 s each on 16 vCPUs (AMD EPYC, Intel Xeon).", "r²SCAN+rVV10 single point on a slab in our DFT code, with a search for lower electronic states, 2 runs (140 to 164 atoms): 155 to 202 s each on 16 vCPUs (AMD EPYC).", "optB88-vdW single point on a slab in our DFT code, with a search for lower electronic states, 2 runs (140 to 164 atoms): 55 to 56 s each on 16 vCPUs (AMD EPYC).", "RPBE single point on a slab in our DFT code, with a search for lower electronic states, 2 runs (140 to 164 atoms): 45 to 46 s each on 16 vCPUs (AMD EPYC).", "searches for saddles and their ends with a learned potential, and not DFT (164 atoms): 28 s on one shared H100.", "rev-vdW-DF2 force constants of an adsorbate by finite differences in our DFT code, 4 runs (164 atoms): 1,131 to 3,920 s each on 16 vCPUs (AMD EPYC, Intel Xeon)."]}